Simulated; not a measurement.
{"formula": "Ce8CN3Cl4", "space_group": "R-3m", "property": "relaxed structure and formation energy", "method": {"name": "r²SCAN", "program": "dft", "known_error": "On compounds other than oxides and halides in our tests, it missed measured formation enthalpies by 0.06 eV per atom and volumes by 1.6% on average. Its competing phases and elements may have used any of our builds. Put on one zero, their energies agreed within 0.13 meV per atom in nine of ten, but about one magnetic run in fifty ended in another state."}, "notes": ["A learned potential took the relaxation's first steps, and DFT finished it. No distortion of lower symmetry was looked for, except any that an order of spins or orbitals brings, so the crystal may be unstable against one.", "The hull is built from a list of measured and predicted phases of these elements, in the same method. Most of those were relaxed by a learned potential and then loosely by DFT, which in a few left the potential's cell as it was.", "The states at the Fermi level are averaged over about 0.1 eV.", "A label such as Ce1 counts that element's sites, in the structure's order.", "The formation energy is relative to fcc Ce, graphite, N₂ molecules and Cl₂ molecules.", "Our list of phases has no other structure of this formula, so none was compared.", "r²SCAN leaves the 4f electron of trivalent Ce at the Fermi level, which can make an insulator a metal. A partly filled 4f shell has several states in r²SCAN, and a calculation can end in one that is up to 0.1 eV per atom above the lowest.", "r²SCAN can give a metal moments that are too large, or that the real one lacks, and can choose the wrong order.", "The moment on Ce is the spin alone, without the orbital moment, which opposes the spin and is usually larger."], "caution": "Some of these results are doubtful; see the notes after them.", "structure": {"cell": {"a": 7.362, "c": 21.379}, "sites": [["Ce", "6c", 0, 0, 0.2707], ["Ce", "18h", 0.1647, 0.8353, 0.6027], ["C", "3a", 0, 0, 0], ["N", "9e", 0.5, 0, 0], ["Cl", "3b", 0, 0, 0.5], ["Cl", "9d", 0.5, 0, 0.5]], "relaxed_in": "r²SCAN", "before_relaxation": {"source": "a calculated one from the Alexandria database", "space_group": "R-3m", "cell": {"a": 7.212, "c": 21.139}, "sites": [["Ce", "6c", 0, 0, 0.2686], ["Ce", "18h", 0.165, 0.835, 0.6015], ["C", "3a", 0, 0, 0], ["N", "9e", 0.5, 0, 0], ["Cl", "3b", 0, 0, 0.5], ["Cl", "9d", 0.5, 0, 0.5]]}}, "values": {"formation_energy_eV_per_atom": -1.676, "energy_above_hull_meV_per_atom": 0, "cohesive_energy_eV_per_atom": 5.36, "band_gap_eV": 0.0, "states_at_fermi_level_per_eV_per_atom": 0.72, "unenhanced_sommerfeld_coefficient_mJ_per_K2_per_mol_of_atoms": 1.7, "density_g_per_cm3": 6.54, "volume_Å3_per_atom": 20.91, "magnetic_order": "antiferromagnetic", "kind_of_order_is_decided_in_this_method": false, "net_moment_μB_per_formula_unit": 0.0, "dimensions_of_bonding": 3, "is_polar": false, "nearest_neighbours_Å": {"Ce–N": 2.51, "Ce–C": 2.55, "Ce–Cl": 3.04}, "neighbours": {"Ce1": "3 N at 2.51 Å, 3 Cl at 3.08 Å and 9 Ce (3 at 3.42 and 6 at 3.68 Å) [CeN₃Cl₃ octahedron, angles 73 to 95°]", "Ce2": "2 N at 2.52 Å, 1 C at 2.55 Å, 3 Cl (1 at 3.04 and 2 at 3.07 Å) and 9 Ce at 3.42 to 3.72 Å [CeN₂CCl₃ octahedron, angles 74 to 96°]", "C": "6 Ce at 2.55 Å", "N": "6 Ce (2 at 2.51 and 4 at 2.52 Å)", "Cl1": "6 Ce at 3.04 Å", "Cl2": "6 Ce (4 at 3.07 and 2 at 3.08 Å)"}, "lowest_mixture_of_other_formulas": [{"formula": "Ce6CN2Cl3", "space_group": "C2/m", "share_of_atoms": 0.75, "formation_energy_eV_per_atom": -1.629, "structure_is_from": "Alexandria"}, {"formula": "Ce2NCl", "space_group": "R-3m", "share_of_atoms": 0.25, "formation_energy_eV_per_atom": -1.813, "structure_is_from": "Alexandria"}], "energy_above_that_mixture_meV_per_atom": -1}, "notes_on_the_results": {"notes": ["Through its 3 N and 3 Cl, Ce1 shares edges with 12 Ce, and corners with 6 Ce (Ce–N/Cl–Ce 180°). Through its 1 C, 2 N and 3 Cl, Ce2 shares edges with 12 Ce, and corners with 6 Ce (Ce–N/C/Cl–Ce 180°).", "The relaxed crystal is itself among the listed phases, one from Alexandria.", "The magnetic order is undecided, since the lowest states are too close to rank with confidence.", "In its magnetic order, a distortion shifts atoms by up to 0.02 Å, which is averaged out in the structure that is given."]}, "run_times": {"relaxation_and_ground_state": ["The learned potential PET-MAD, first guess at the structure, which DFT may not use (16 atoms): 12 s on 4 vCPUs (AMD EPYC).", "r²SCAN single point, 8 runs (16 atoms): from 9 s (100 k-points, light settings) to 37 s (100 k-points, spin-polarised, light settings) on 4 vCPUs (AMD EPYC), summing to 3.0 min.", "r²SCAN single point, 19 runs (spin-polarised): from 14 s (16 atoms, 100 k-points, light settings) to 8.7 min (16 atoms, 648 k-points) on 16 vCPUs, summing to 17 min.", "r²SCAN relaxation, with its SCF unconverged (16 atoms, 5×5×5 k-mesh, spin-polarised): 51 s on 16 vCPUs (AMD EPYC).", "r²SCAN relaxation, 2 runs (16 atoms, 5×5×5 k-mesh, spin-polarised): 6.7 min (6 steps) and 17 min (7 steps) on 16 vCPUs.", "r²SCAN single point, 10 runs (spin-polarised, light settings): from 3.2 min (16 atoms, 100 k-points) to 21 min (32 atoms, 50 k-points) on 16 vCPUs, summing to 63 min.", "r²SCAN single point (16 atoms, 648 k-points, spin-polarised): 28 min on 32 vCPUs (Intel Xeon).", "r²SCAN single point, with its SCF unconverged, 5 runs (spin-polarised): from 79 s (16 atoms, 100 k-points, light settings) to 16 min (16 atoms, 648 k-points) on 16 vCPUs, summing to 26 min.", "r²SCAN relaxation, 5 runs (16 atoms, spin-polarised, 4 steps): from 42 s (700 k-points) to 8.9 min (648 k-points) on 16 vCPUs, summing to 15 min.", "r²SCAN single point with band energies (16 atoms, 648 k-points, bands at 373 k-points, spin-polarised): 10 min on 16 vCPUs (Intel Xeon).", "Together these used 57 vCPU-hours."]}}